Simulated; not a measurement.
{"formula": "RhSb3", "space_group": "Im-3", "property": "the band gap in LAK, TASK, mTASK or HLE17, semilocal stand-ins for a hybrid", "method": {"name": "a meta-GGA made for gaps, starting from the crystal as relaxed in r²SCAN", "program": "VASP 6.6.1", "settings": {"functional": "LAK"}, "run_in": "LAK", "in_general": "Each meta-GGA is self-consistent on the ground state's structure and magnetic order, without spin–orbit coupling. In our tests against measured gaps, mean errors for s–p semiconductors and wide-gap insulators were: TASK +0.1 and −0.5 eV, mTASK +0.4 and +0.5, LAK −0.2 and −2.4, HLE17 −0.3 and −1.7, and r²SCAN −0.6 and −2.5. All were low for oxides with empty d shells, and TASK averaged −0.7 in oxides and fluorides. VASP gives the levels, and our own scripts find the band edges. Any check in GPAW calls Libxc through a wrapper of our own for LAK and HLE17, and makes some of its PAW files afresh."}, "values": {"band_gap_in_LAK_in_eV": 0, "excess_of_the_least_direct_gap_over_the_band_gap_in_LAK_in_eV": null}, "structure": {"cell": {"a": 9.312}, "sites": [["Rh", "8c", 0.25, 0.25, 0.25], ["Sb", "24g", 0, 0.1543, 0.3397]], "relaxed_in": "r²SCAN", "starting_structure": "a measured one from the Crystallography Open Database"}, "notes_on_the_results": {"notes": ["Band gap in LAK, by VASP, on the structure that r²SCAN gave: none, or under 0.05 eV, as the valence and conduction bands touch or nearly do. Both edges are at Γ. The bands cross or nearly do, for instance at Γ. It was run without spin, as the ground state has no moments, so a gap that needs moments, as a Mott insulator's does, would be missed.", "Band gap in r²SCAN itself, by our DFT code in the ground state: none, or under 0.05 eV, as the valence and conduction bands touch or nearly do. Both edges are at Γ. The bands cross or nearly do, for instance at Γ."]}, "run_times": {"this_calculation": ["VASP, LAK ground state and band-edge search (16 atoms, 4×4×4 k-mesh): 17 min on 16 vCPUs (AMD EPYC)."]}}